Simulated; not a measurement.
{"formula": "BaIr2AsP", "space_group": "I4mm", "property": "plasma frequency and Fermi velocity", "method": {"name": "r²SCAN", "program": "The DFT code and BoltzTraP2 26.3.1", "known_error": "In our tests on 28 metals, its plasma frequencies missed the measured ones by 13% in the median and were mostly too high, most of all in the magnets Fe and FeSn, at 1.7 and 2.6 times the measured."}, "notes": ["BoltzTraP2 interpolated the bands from 525 irreducible k-points. The sums over the Fermi surface are at 300 K, without spin–orbit coupling. The plasma frequency is Drude's, unscreened. All electrons are taken to have one mean free path λ, which isn't calculated. Correlations that make electrons heavier are left out."], "structure": {"cell": {"a": 4.007, "c": 12.931}, "sites": [["Ba", "2a", 0, 0, 0], ["Ir", "4b", 0, 0.5, 0.2368], ["As", "2a", 0, 0, 0.3499], ["P", "2a", 0, 0, 0.6434]], "relaxed_in": "r²SCAN", "starting_structure": "a calculated one from the Open Quantum Materials Database"}, "values": {"plasma_frequency_eV": 4.18, "rms_fermi_velocity_1e5_m_per_s": 5.18, "resistivity_times_mean_free_path_1e-16_ohm_m2": 15.5, "lowest_plasma_frequency_eV": 4.16, "highest_plasma_frequency_eV": 4.19, "resistivity_times_mean_free_path_along_best_axis_1e-16_ohm_m2": 15.5, "resistivity_times_mean_free_path_along_worst_axis_1e-16_ohm_m2": 15.6}, "ground_state": {"method": "r²SCAN", "program": "dft", "energy_above_hull_meV_per_atom": 6, "magnetic_order": "none"}, "notes_on_the_results": {"notes": ["The plasma frequency is 4.19 eV in the ab plane and 4.16 along c, with a root mean square of 4.18. On their own k-mesh, these sums have 0.52 states per eV and atom at the Fermi level.", "The resistivity times λ is 15.5 × 10⁻¹⁶ Ω m² in the ab plane and 15.6 along c, with a harmonic mean of 15.5."]}, "run_times": {"this_property": ["r²SCAN single point with band energies, 4 runs (5 atoms, 400 k-points): from 18 s (bands at 87 k-points) to 37 s (bands at 320 k-points) on 4 vCPUs (AMD EPYC), summing to 1.9 min.", "r²SCAN single point with band energies (5 atoms, 400 k-points, bands at 525 k-points): 10 s on 16 vCPUs (AMD EPYC).", "BoltzTraP2, band interpolation and Boltzmann transport, 3 runs (5 atoms, 2 bands): from 5 s (87 irreducible k-points) to 7 s (525 irreducible k-points) on 4 vCPUs (AMD EPYC), summing to 17 s.", "Together these used 11 vCPU-minutes."]}}